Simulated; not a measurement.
{"film": "amorphous Sc₂O₃", "gas": "Ar", "method": "Plane-wave PAW DFT in VASP 6.6.1, at Γ, in fixed periodic cells with one neutral molecule or atom of the gas. The learned potential PET-MAD-S 1.6, with D3, proposed the sites and paths, and chose the optimiser's steps. Any structure here was then relaxed on r²SCAN+rVV10's own forces, with a cutoff of 400 eV and VASP's standard PAW datasets for most non-metals. Those settings also gave the vibrations, and leave multiple bonds such as N₂'s about 1% too long. Energies are single points at those structures, with more accurate datasets and a cutoff of 600 eV, in r²SCAN+rVV10, rev-vdW-DF2, PBE0-D3(BJ) and r²SCAN. The last lacks long-range dispersion, and any of them may prefer another site or path than the first's. Spin is assumed to be absent. Energies have no zero-point or thermal term, unless they say so.", "cells": "The film is modelled by 6 periodic cells, with no surface, which were chosen from 11 for a low energy and a wide gap. First the learned potential PET-MAD-S 1.6 quenched them from the melt at a median of about 300 K/ps, with springs to keep hot anions from pairing. r²SCAN, in an earlier build of our DFT code, then aged each by keeping whichever of over 100 local disturbances lowered it, and r²SCAN+rVV10 relaxed it to zero stress. This case tried 5 of them, with their atoms relaxed again in VASP.", "check_against_measurements": "This case has no verdict of its own. r²SCAN+rVV10's medians, with zero-point energy, were compared with measurements by marks that were set beforehand. Plain, melt-quenched amorphous SiO₂ passes, against silica glass. For He, Ne, H₂, O₂, Ar and N₂ the barriers to diffusion are off by 0.11 eV (14%) on average, and the permeabilities, at 200 to 1,000 °C, by a factor of 5. With Kr too, the permeabilities' activation energies are off by 0.16 eV (19%). Ar's barriers are too high, and O₂'s and N₂'s too low. SiO₂ of ordinary density that was built by bond switching is too open: its permeabilities are about 30 times too high, and their activation energies just miss their mark of 25%. A looser set of four barriers to diffusion, whose real films may differ from these cells, is off by 44%, and misses its mark of 35%. He's in amorphous ZrSiO₄ is within 1%, and water's is too low by under 10% in SiO₂ and by about a quarter in porous SiCOH, but H₂'s in hydrogenated carbon is six times too high. Against membranes that probably have pores or defects, with no mark, the activation energies of He and H₂ in SiC:H are six to eight times too high, and in the most methylated SiCOH, He's is about 20% too high and CO₂'s a third of the measured one. So a deposited film may pass a gas far more easily than these cells do.", "known_errors": "These are of the barrier to permeation in r²SCAN+rVV10, with percentages of the values' mean size. A case's cells scatter by 0.42 eV (37%) on average, as a standard deviation, so a median of five is itself rough. In cells of 22 films, nearly all of light elements, eight k-points or single points in a second code (our DFT code) each moved it by under 0.01 eV (under 1%) on average. Relaxing at the final settings moved it by 0.02 eV (1%), mostly through one cell that fell by a fifth. In the learned potential, eight copies of the cell with one molecule lowered it by 0.04 eV (3%) on average, and by up to 0.12 eV, in the 20 that converged. A harder search from another seed gave the same value, to 0.03 eV, in 24 of 28 cells, a lower one in two, a higher one in one, and no path in one. ", "film_alone": {"atoms_in_a_cell": {"O": 63, "Sc": 42}, "density_g_per_cm3": 3.84, "median_gap_at_Γ_eV": {"r²SCAN+rVV10": 4.22, "rev-vdW-DF2": 3.73, "PBE0-D3(BJ)": 6.22, "r²SCAN": 4.23}}, "definitions": "A cell's path is the lowest that was found on which the gas can go on without end, in any one direction, through the periodic film. A window is a narrow place between two voids, and a top is a maximum of the energy along a path. The barrier to permeation is the highest top's energy minus the free gas's, and is negative where the whole path lies below that. The barrier to diffusion is that top's energy minus the cell's lowest site's, for a gas that has come to equilibrium among the sites. The gas has to stay whole, with no new covalent bond, though it may bind to a metal's ion, and H₂O, NH₃, HF and H₂ to any cation. Nothing here includes pinholes, cracks, grain boundaries, pores wider than a cell or transport after a reaction, any of which can carry far more in a real film. The potential searched the windows, dropping any hop in which the gas reacts, and it alone shows that a path joins up. DFT converged those of its tops that could be the highest, and their rivals, and then relaxed to both sides of the highest. A ring is a loop of the film's bonds at that top. The gas is followed in straight lines from the top to the minima on both sides, and may cross the smallest ring well before or after the top, which counts only if that ring is still whole. A larger ring is also named if one was found around the gas at the top. A top's lowest vibration is taken for the one along the path, and is left out. The gas's vibrations are harmonic, with the film held. One whose force constant is negative or under 0.05 eV/Å² is listed as soft, and is raised to that wherever it's used. The film's strain energy is that of its atoms as they stand, with the gas taken away, minus the relaxed film's. Two of the film's atoms count as bonded up to 0.33 Å beyond their covalent radii's sum, but not a metal to a metal, Si or Ge, nor two cations that only share an edge. A bond is listed as broken or made only if their distance also changes by more than 0.5 Å.", "cells_with_a_value": 5, "doubts": ["Some of these results are doubtful; see the notes after them."], "median_barrier_to_permeation_eV": {"r²SCAN+rVV10": 4.84, "rev-vdW-DF2": 4.87, "PBE0-D3(BJ)": 4.85, "r²SCAN": 5.15}, "methods_with_dispersion_agree_on_that": {"on_the_sign": true, "spread_eV": 0.03, "as_a_percent_of_r²SCAN+rVV10's": 1}, "median_barrier_to_diffusion_eV": {"r²SCAN+rVV10": 3.21, "rev-vdW-DF2": 3.13, "PBE0-D3(BJ)": 3.18, "r²SCAN": 3.19}, "r²SCAN+rVV10's_medians_with_the_gas's_zero-point_energy_eV": {"permeation": 4.88, "diffusion": 3.21}, "rough_permeability": {"about": "By transition-state theory at each cell's highest top alone: (kT/h) × (q_top/q_gas) × exp(−E/kT) × L²/(3V) ÷ RT. E is the barrier to permeation with no zero-point energy, L the path's repeat and V the cell's volume. q_top is the partition function of the gas's vibrations there, less the lowest, and q_gas the free ideal gas's in a unit volume, both from the bottoms of their wells. Every method takes r²SCAN+rVV10's vibrations. For a dilute gas, the flux through a film is this times the difference in pressure, divided by the thickness. It leaves out other paths and tops, tunnelling, the film's own motion and any change in the film on heating. It's therefore uncertain by a power of ten at best, and by many where the barrier is high, the film is cold or the cells differ.", "median_log10_of_mol_per_m_s_Pa": {"25 °C": {"r²SCAN+rVV10": -96.7, "rev-vdW-DF2": -97.2, "PBE0-D3(BJ)": -96.8, "r²SCAN": -102.0}, "200 °C": {"r²SCAN+rVV10": -66.3, "rev-vdW-DF2": -66.6, "PBE0-D3(BJ)": -66.4, "r²SCAN": -69.6}, "400 °C": {"r²SCAN+rVV10": -50.9, "rev-vdW-DF2": -51.1, "PBE0-D3(BJ)": -50.9, "r²SCAN": -53.2}}, "r²SCAN+rVV10's_in_each_cell": {"25 °C": [-103.2, -96.7, -100.2, -87.9, -92.4], "200 °C": [-70.4, -66.3, -68.4, -60.7, -63.6], "400 °C": [-53.8, -50.9, -52.4, -47.0, -48.9]}}, "by_cell": {"cell 1": {"search": "The potential tried 71 windows and relaxed 184 hops among 74 sites, in 74,049 force calls. The path repeats after 11.0 Å. DFT was run at 6 of its 13 tops, and at 10 of rival paths.", "highest_top": {"energy_above_the_free_gas_eV": {"r²SCAN+rVV10": 5.23, "rev-vdW-DF2": 5.25, "PBE0-D3(BJ)": 5.14, "r²SCAN": 5.52}, "r²SCAN+rVV10": {"it_is": "a converged saddle", "zero-point_energy_above_the_free_gas's_eV": 0.04, "gas's_wavenumbers_per_cm": [260, 360], "nearest_contacts_Å": "Ar···O 2.38, Ar···O 2.42, Ar···O 2.47, Ar···Sc 2.48, Ar···O 2.51, Ar···Sc 2.57", "gas's_Bader_charge": -0.06, "from_its_centre_to_the_untouched_film's_nearest_atom_Å": 1.98, "film's_largest_move_Å": "Sc 0.90", "film's_strain_energy_eV": 2.31, "part_of_that_which_stays_once_the_film_is_relaxed_without_the_gas_eV": 0.15, "film's_bonds_changed": {"broken": {"Sc–O": 5}, "made": {"Sc–O": 2}}, "film's_atoms_within_4_Å_of_that_centre": "O -0.86 2.03 0.89; O -1.27 0.00 -2.06; O 0.67 -2.38 0.12; Sc -2.42 0.49 0.22; O 2.24 -0.20 1.11; Sc 2.16 -1.18 -0.75; Sc 1.29 1.76 1.52; Sc 0.96 -1.65 1.98; O 1.73 0.32 -2.23; O -2.32 -1.12 1.58; Sc -0.96 -1.96 -2.33; Sc 0.09 1.26 -3.09; O 2.23 2.52 -0.32; O 1.00 -2.08 -2.79; O -2.83 2.01 -1.22; O 1.47 0.78 3.28; O -2.02 -2.93 -0.94; Sc -1.40 3.39 -0.56; O 0.10 3.24 -2.32"}}, "barrier_to_diffusion_eV": {"r²SCAN+rVV10": 3.29, "rev-vdW-DF2": 3.13, "PBE0-D3(BJ)": 3.36, "r²SCAN": 3.28}, "the_step_across_that_top_in_r²SCAN+rVV10": {"gas's_move_Å": 4.2, "film's_largest_move_Å": 2.2, "smallest_ring_found_that_the_gas_passes_through": "Sc₄O₄", "top_above_the_minima_on_its_two_sides,_at_the_relaxations'_settings_eV": [3.24, 1.93]}}, "cell 2": {"search": "The potential tried 73 windows and relaxed 158 hops among 68 sites, in 60,240 force calls. The path repeats after 10.9 Å. DFT was run at 1 of its 4 tops, and at 9 of rival paths.", "highest_top": {"energy_above_the_free_gas_eV": {"r²SCAN+rVV10": 4.84, "rev-vdW-DF2": 4.87, "PBE0-D3(BJ)": 4.85, "r²SCAN": 5.15}, "r²SCAN+rVV10": {"it_is": "a converged saddle", "zero-point_energy_above_the_free_gas's_eV": 0.04, "gas's_wavenumbers_per_cm": [260, 320], "nearest_contacts_Å": "Ar···O 2.35, Ar···O 2.46, Ar···Sc 2.47, Ar···O 2.58, Ar···O 2.61, Ar···O 2.68", "gas's_Bader_charge": -0.06, "from_its_centre_to_the_untouched_film's_nearest_atom_Å": 1.71, "film's_largest_move_Å": "O 0.88", "film's_strain_energy_eV": 2.28, "film's_bonds_changed": {"broken": {"Sc–O": 3}, "made": {"Sc–O": 5}}, "film's_atoms_within_4_Å_of_that_centre": "O -1.84 0.52 -1.36; O 1.56 1.83 -0.54; Sc 0.58 -1.59 1.81; O -0.98 -2.36 0.33; O 0.91 0.24 2.43; O 1.87 -1.91 0.13; Sc -0.49 2.14 -1.60; Sc 2.18 1.50 1.31; Sc -2.56 -1.45 -0.72; Sc 0.44 -2.83 -1.29; O -1.33 -1.87 -2.33; Sc -0.58 1.57 3.12; Sc 2.50 1.23 -2.28; O -1.98 0.02 3.19; O 1.01 2.94 2.15; O -1.72 2.84 1.93; Sc 3.74 -1.23 -0.14; Sc -3.54 1.48 -0.96; Sc -1.91 -0.22 -3.48; O -0.09 3.95 -0.49"}}, "barrier_to_diffusion_eV": {"r²SCAN+rVV10": 2.55, "rev-vdW-DF2": 2.48, "PBE0-D3(BJ)": 2.44, "r²SCAN": 2.52}, "the_step_across_that_top_in_r²SCAN+rVV10": {"gas's_move_Å": 3.5, "film's_largest_move_Å": 0.9, "smallest_ring_found_that_the_gas_passes_through": "Sc₄O₄", "top_above_the_minima_on_its_two_sides,_at_the_relaxations'_settings_eV": [2.38, 1.98]}}, "cell 3": {"search": "The potential tried 70 windows and relaxed 228 hops among 85 sites, in 81,000 force calls. The path repeats after 11.0 Å. DFT was run at 1 of its 22 tops, and at 15 of rival paths. It found a dip beside the highest, and so searched on beyond that.", "highest_top": {"energy_above_the_free_gas_eV": {"r²SCAN+rVV10": 5.05, "rev-vdW-DF2": 5.04, "PBE0-D3(BJ)": 5.08, "r²SCAN": 5.37}, "r²SCAN+rVV10": {"it_is": "the highest of a few structures that were relaxed across the path, as no saddle converged near the proposed one", "zero-point_energy_above_the_free_gas's_eV": 0.03, "gas's_wavenumbers_per_cm": [220, 310], "nearest_contacts_Å": "Ar···Sc 2.52, Ar···O 2.54, Ar···Sc 2.55, Ar···O 2.59, Ar···O 2.71, Ar···O 2.80", "gas's_Bader_charge": -0.05, "from_its_centre_to_the_untouched_film's_nearest_atom_Å": 1.19, "film's_largest_move_Å": "O 2.11", "film's_strain_energy_eV": 3.54, "film's_bonds_changed": {"broken": {"Sc–O": 14}, "made": {"Sc–O": 9}}, "film's_atoms_within_4_Å_of_that_centre": "Sc 0.54 -0.12 -2.46; O 2.21 0.37 -1.21; Sc 0.96 -0.94 2.17; O -0.56 0.46 2.48; O -2.65 -0.38 -0.40; O -1.16 1.11 -2.29; Sc -2.23 -0.74 1.64; O -0.43 -1.87 -2.16; O -0.69 -2.21 1.77; O 2.32 0.53 1.84; Sc -1.11 2.31 1.67; O -1.41 2.94 -0.24; Sc -2.71 1.58 -0.99; Sc 2.85 1.68 0.13; O 1.38 3.14 -0.34; Sc -0.08 2.97 -1.78; Sc -2.46 -2.08 -1.41; O -2.94 1.31 1.46; O 2.31 -2.70 -1.32; O 2.08 -2.51 1.99; O 1.16 1.93 -3.10"}}, "barrier_to_diffusion_eV": {"r²SCAN+rVV10": 3.54, "rev-vdW-DF2": 3.4, "PBE0-D3(BJ)": 3.54, "r²SCAN": 3.54}}, "cell 4": {"search": "The potential tried 71 windows and relaxed 199 hops among 74 sites, in 79,608 force calls. The path repeats after 10.8 Å. DFT was run at 6 of its 16 tops, and at 2 of rival paths.", "highest_top": {"energy_above_the_free_gas_eV": {"r²SCAN+rVV10": 4.33, "rev-vdW-DF2": 4.37, "PBE0-D3(BJ)": 4.39, "r²SCAN": 4.64}, "r²SCAN+rVV10": {"it_is": "a converged saddle", "zero-point_energy_above_the_free_gas's_eV": 0.03, "gas's_wavenumbers_per_cm": [230, 310], "nearest_contacts_Å": "Ar···O 2.44, Ar···O 2.51, Ar···Sc 2.56, Ar···O 2.59, Ar···O 2.66, Ar···Sc 2.69", "gas's_Bader_charge": -0.05, "from_its_centre_to_the_untouched_film's_nearest_atom_Å": 1.15, "film's_largest_move_Å": "Sc 1.54", "film's_strain_energy_eV": 2.63, "part_of_that_which_stays_once_the_film_is_relaxed_without_the_gas_eV": 0.08, "film's_bonds_changed": {"broken": {"Sc–O": 4}, "made": {"Sc–O": 8}}, "film's_atoms_within_4_Å_of_that_centre": "O -2.36 -0.19 -0.61; O 2.31 -0.01 0.98; Sc 1.85 -1.78 0.01; O -0.64 2.49 0.29; O 0.04 -2.42 -1.11; Sc 0.92 1.92 1.65; Sc -2.45 -0.56 1.50; O 2.40 -0.77 -1.67; Sc -1.50 -1.31 -2.39; Sc 2.93 1.05 -0.74; O -0.07 0.78 3.13; Sc -2.45 1.74 -1.41; O 1.32 1.77 -2.50; O 2.11 2.67 0.17; O -2.24 -2.45 1.10; Sc 0.64 3.29 -1.18; O -1.78 0.65 -3.18; Sc -1.50 -3.57 -0.32; O -2.92 1.25 2.28; O 2.05 -3.07 1.53"}}, "barrier_to_diffusion_eV": {"r²SCAN+rVV10": 3.21, "rev-vdW-DF2": 3.14, "PBE0-D3(BJ)": 3.18, "r²SCAN": 3.19}, "the_step_across_that_top_in_r²SCAN+rVV10": {"gas's_move_Å": 3.3, "film's_largest_move_Å": 0.5, "smallest_ring_found_that_the_gas_passes_through": "Sc₄O₄", "top_above_the_minima_on_its_two_sides,_at_the_relaxations'_settings_eV": [0.53, 1.18]}}, "cell 5": {"search": "The potential tried 70 windows and relaxed 228 hops among 89 sites, in 75,932 force calls. The path repeats after 10.8 Å. DFT was run at 1 of its 12 tops, and at 6 of rival paths.", "highest_top": {"energy_above_the_free_gas_eV": {"r²SCAN+rVV10": 4.59, "rev-vdW-DF2": 4.64, "PBE0-D3(BJ)": 4.56, "r²SCAN": 4.89}, "r²SCAN+rVV10": {"it_is": "a converged saddle", "zero-point_energy_above_the_free_gas's_eV": 0.03, "gas's_wavenumbers_per_cm": [240, 310], "nearest_contacts_Å": "Ar···O 2.46, Ar···Sc 2.51, Ar···O 2.51, Ar···O 2.59, Ar···Sc 2.68, Ar···O 2.73", "gas's_Bader_charge": -0.04, "from_its_centre_to_the_untouched_film's_nearest_atom_Å": 2.05, "film's_largest_move_Å": "Sc 1.01", "film's_strain_energy_eV": 2.6, "film's_bonds_changed": {"broken": {"Sc–O": 5}, "made": {"Sc–O": 3}}, "film's_atoms_within_4_Å_of_that_centre": "O -0.87 1.70 1.55; Sc 2.36 -0.12 -0.83; O -1.81 0.03 -1.74; O 1.00 -1.68 -1.70; Sc -1.97 1.80 -0.23; O 2.15 -1.55 0.67; Sc -0.15 0.21 2.73; O -0.38 -1.65 2.17; Sc 0.55 -2.71 0.38; O 2.24 1.65 0.53; O -1.45 -2.41 -0.70; O 1.83 1.48 -1.92; O -0.60 2.90 -1.11; Sc -0.73 -1.66 -2.75; Sc 0.82 2.86 1.46; O -3.43 0.48 0.44; Sc -3.20 -1.25 -0.77; O 1.60 1.67 2.99; Sc 0.50 2.75 -2.86"}}, "barrier_to_diffusion_eV": {"r²SCAN+rVV10": 2.49, "rev-vdW-DF2": 2.42, "PBE0-D3(BJ)": 2.41, "r²SCAN": 2.47}, "the_step_across_that_top_in_r²SCAN+rVV10": {"gas's_move_Å": 0.2, "film's_largest_move_Å": 2.5, "top_above_the_minima_on_its_two_sides,_at_the_relaxations'_settings_eV": [0.6, 1.38]}}}, "notes_on_the_results": {"doubts": ["The search in cell 1 stopped at its limit, so a lower path is more likely to have been missed there.", "The search in cell 2 stopped at its limit, so a lower path is more likely to have been missed there.", "The relaxations from the two sides of cell 3's highest top ended in about the same place, so DFT hasn't shown what it joins.", "The search in cell 3 stopped at its limit, so a lower path is more likely to have been missed there.", "The search in cell 4 stopped at its limit, so a lower path is more likely to have been missed there.", "Across cell 5's highest top the gas's centre moves only 0.2 Å, so there it only turns or shifts, and a lower path may avoid that.", "The search in cell 5 stopped at its limit, so a lower path is more likely to have been missed there."]}, "run_times": ["r²SCAN+rVV10 relaxation and vibrations of the free gas, in VASP (1 atoms): 98 s on 16 vCPUs (Intel Xeon).", "single points in r²SCAN+rVV10, then rev-vdW-DF2, then r²SCAN, then PBE0-D3(BJ), in VASP, 16 runs (1 to 106 atoms): 177 to 6,352 s each on 16 vCPUs (AMD EPYC, Intel Xeon).", "r²SCAN+rVV10 relaxation of the film alone, in VASP, 15 runs (105 atoms): 303 to 2,633 s each on 16 vCPUs (AMD EPYC, Intel Xeon).", "the search for sites and paths with the learned potential PET-MAD-S 1.6, 5 runs (106 atoms): 7,843 to 10,837 s each on 16 vCPUs (AMD EPYC, Intel Xeon).", "r²SCAN+rVV10 relaxation of the gas at a site, in VASP, 13 runs (106 atoms): 290 to 579 s each on 16 vCPUs (AMD EPYC, Intel Xeon).", "r²SCAN+rVV10 search for the saddle at a top, in VASP, 58 runs (106 atoms): 565 to 5,699 s each on 16 vCPUs (AMD EPYC, Intel Xeon).", "r²SCAN+rVV10 relaxations from both sides of the highest top, in VASP, 6 runs (106 atoms): 1,778 to 5,294 s each on 16 vCPUs (AMD EPYC, Intel Xeon).", "single points in r²SCAN+rVV10, in VASP, 10 runs (105 atoms): 387 to 652 s each on 16 vCPUs (AMD EPYC, Intel Xeon).", "r²SCAN+rVV10 vibrations of the gas in the held film, in VASP, 10 runs (106 atoms): 679 to 1,293 s each on 16 vCPUs (AMD EPYC, Intel Xeon)."]}